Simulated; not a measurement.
{"formula": "BaNdInO4", "space_group": "P2_1/c", "property": "band gap under pressure", "method": {"name": "r²SCAN, from cells of slightly less and more volume with the shape and atoms relaxed, at 0 K", "program": "our DFT code", "known_error": "In our tests of r²SCAN on nine mostly stiff crystals without moments, the gap's dE/d ln V was on average 1.0 eV from the measured one and its dE/dP 7 meV per GPa, though a soft crystal's error per GPa can be many times that; none of those tests used our PAW files with 4f in the core."}, "notes": ["With 4f held in the core, the band edges are those of the other electrons, and the real crystal may have a 4f level between them.", "The remaining notes are on the crystal's structure and ground state.", "Nd is calculated as trivalent, with its 4f electrons held in the core, so their moment and levels are left out. Its PAW file is pslibrary's, regenerated with an added f projector that was set by agreement with VASP.", "The gap in r²SCAN is usually too narrow, but the 4f levels that are left out, above all Pr's and Tb's, can really lie inside a wide gap, and make the real one narrower still."], "caution": "Some of these results are doubtful; see the notes after them.", "structure": {"cell": {"a": 9.132, "b": 6.081, "c": 8.291, "beta": 103.38}, "sites": [["Ba", "4e", 0.1465, 0.2486, 0.0288], ["Nd", "4e", 0.4525, 0.7475, 0.6068], ["In", "4e", 0.1678, 0.7443, 0.2938], ["O", "4e", 0.0141, 0.0137, 0.2273], ["O", "4e", 0.1819, 0.6928, 0.0475], ["O", "4e", 0.3492, 0.0075, 0.8753], ["O", "4e", 0.3865, 0.5471, 0.831]], "relaxed_in": "r²SCAN", "starting_structure": "a measured one from the Crystallography Open Database"}, "values": {"gap_slope_with_pressure_meV_per_GPa": null, "gap_slope_with_log_volume_eV": null, "least_direct_gap_slope_with_log_volume_eV": -8.25, "hydrostatic_bulk_modulus_GPa": 110}, "ground_state": {"method": "r²SCAN", "program": "our DFT code", "energy_above_hull_meV_per_atom": 0, "band_gap_eV": 3.37, "magnetic_order_without_4f_moments": "none"}, "notes_on_the_results": {"notes": ["With 2% less and more volume (steps of 0.02 in ln V), and the shape and atoms relaxed, the pressure changes by +2.30 and −2.11 GPa, which is a bulk modulus of 110 GPa. Each 1% of volume changes a by 0.25%, b by 0.32% and c by 0.45%, and the angles too.", "The r²SCAN gap changes by +122 meV when squeezed and by −151 meV when stretched. Those make no single slope, as the top of the valence bands moves to another k-point when stretched. The squeezed side alone gives a dE/d ln V of −6.11 eV and the stretched side −7.53, and neither counts as a result.", "The least direct gap changes by +164 meV when squeezed and by −166 meV when stretched, so its dE/d ln V is −8.25 eV and its dE/dP is 74.8 meV per GPa."]}, "run_times": {"this_property": ["Our DFT code, r²SCAN relaxation in a fixed cell, 7 runs (28 atoms, 90 k-points): from 19 s (4 steps) to 1.8 min (5 steps) on 16 vCPUs, summing to 6.6 min.", "Our DFT code, r²SCAN single point with band energies, 3 runs (28 atoms, 24 k-points): from 16 s (bands at 34 k-points) to 23 s (bands at 35 k-points) on 16 vCPUs (Intel Xeon), summing to 61 s.", "Together these used 2.0 vCPU-hours."]}}